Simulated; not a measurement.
{"formula": "CaIrPt", "space_group": "Imma", "property": "magnetic moments under pressure", "method": {"name": "r²SCAN, from cells of slightly less and more volume with the shape and atoms relaxed, at 0 K", "program": "dft", "known_error": "In our tests of r²SCAN on three strongly magnetic metals, the net moment's fall with pressure was within 12% of the measured one in two of them, but three times too small in YFe₂, and in 29 crystals whose d ln m/d ln V was 1 or more, another meta-GGA found no magnetic order in half, and typically differed by a factor of two in the rest."}, "notes": ["The values leave out spin–orbit coupling."], "caution": "The crystal's structure or ground state is in some doubt; see the notes after the results.", "values": {"log_moment_slope_with_log_volume": 5.25, "hydrostatic_bulk_modulus_GPa": 165}, "structure": {"cell": {"a": 5.264, "b": 5.384, "c": 7.692}, "sites": [["Ca", "4e", 0, 0.25, 0.6221], ["Ir", "4c", 0.25, 0.25, 0.25], ["Pt", "4a", 0, 0, 0]], "relaxed_in": "r²SCAN", "starting_structure": "a calculated one from the Alexandria database"}, "ground_state": {"method": "r²SCAN", "program": "dft", "energy_above_hull_meV_per_atom": 10, "magnetic_order": "ferromagnetic", "kind_of_order_is_decided_in_this_method": false}, "notes_on_the_results": {"notes": ["With 2% less and more volume (steps of 0.02 in ln V), and the shape and atoms relaxed, in the same magnetic order, the pressure changes by +3.45 and −3.14 GPa, which is a bulk modulus of 165 GPa. Each 1% of volume changes a by 0.27%, b by 0.36% and c by 0.37%.", "The integral of the spin density's size, which is 0.05 μB per atom, changes by −10.95% when squeezed and by +10.04% when stretched, so d ln m/d ln V is 5.25. The net moment changes by −0.011 and +0.010 μB per formula unit.", "The remaining notes are on the crystal's structure and ground state.", "The magnetic order is undecided, since the lowest states are too close to rank with confidence. DFT often gives a metal weak moments that the real one lacks, so this one's may not be real.", "The moments vanish in a run with spin–orbit coupling, so the magnetic order that is given may exist only without it."]}, "run_times": {"this_property": ["r²SCAN relaxation in a fixed cell, 8 runs (6 atoms, 10×10×10 k-mesh, spin-polarised): from 13 s (1 step) to 23 s (3 steps) on 16 vCPUs (AMD EPYC), summing to 2.4 min."]}}